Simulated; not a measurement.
{"formula": "BPO4", "space_group": "I-4", "property": "the electronic permittivity and Born charges in a chosen functional, on the same structure", "method": {"name": "the electrons' response, starting from the crystal as relaxed in r²SCAN", "program": "our DFT code", "settings": {"functional": "hse06"}, "run_in": "HSE06", "as_run": ["Our DFT code calculated the response to a field by perturbation theory in HSE06, on the structure from r²SCAN."], "by_quantity": ["birefringence: HSE06, on the structure from r²SCAN, of the electrons alone, at long wavelengths; in size", "electronic permittivity: HSE06, on the structure from r²SCAN", "refractive index: HSE06, on the structure from r²SCAN, of the electrons alone, at long wavelengths"], "in_general": "Perturbation theory in the chosen functional, with no U, gives the electrons' response to a uniform field, with local fields and exchange and correlation. The structure and magnetic order stay the ground state's, so a difference between functionals is the electrons' alone. Against about 20 crystals' measurements, the mean permittivity in PBEsol was typically 10% high, in r²SCAN 4% high and in HSE06 2% off, more at narrow gaps. Our DFT code, or in a repeat VASP, gives the permittivity and the Born charges, and our own scripts impose the crystal's symmetry and the charges' sum rule, and take square roots for the indices."}, "notes": ["Our DFT code calculated the response to a field by perturbation theory in HSE06, on the structure from r²SCAN."], "values": {"electronic_permittivity_in_HSE06": 2.49, "refractive_index_in_HSE06": 1.578, "birefringence_in_HSE06": 0.006}, "structure": {"cell": {"a": 4.352, "c": 6.659}, "sites": [["B", "2a", 0, 0, 0], ["P", "2c", 0, 0.5, 0.25], ["O", "8g", 0.1387, 0.2414, 0.1231]], "relaxed_in": "r²SCAN", "starting_structure": "a measured one from the Crystallography Open Database"}, "notes_on_the_results": {"notes": ["Electronic permittivity ε∞, with the ions held: 2.48 in the plane of a and b and 2.50 along c, with a mean of 2.49. Well below the gap and above the vibrations, the mean gives a refractive index of 1.578, and the birefringence is 0.006, with the higher index for a field along c.", "Born charges in e, as means over directions: B +2.77, P +3.78, O −1.64 (principal values −2.85, −1.09 and −0.97)."]}, "run_times": {"this_calculation": ["Our DFT code, HSE06 single point (6 atoms, 4×4×4 k-mesh): 5 s on 16 vCPUs (Intel Xeon).", "Our DFT code, HSE06 DFPT permittivity and Born charges with their ground state (6 atoms, 4×4×4 k-mesh, 4×4×4 k-mesh for the field's response in a reduced basis, 8×8×8 k-mesh for the sum of the electric susceptibility, 3×3×3 k-mesh for the exact exchange in that response): 2.0 min on 16 vCPUs (AMD EPYC).", "Together these used 34 vCPU-minutes."]}}